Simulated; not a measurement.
{"formula": "AgMnF4·4H2O", "space_group": "P2_1/m", "property": "band gap", "method": {"name": "HSE06, without phonons or spin–orbit coupling", "program": "dft", "known_error": "In our tests on 44 magnetic insulators of 3d metals, HSE06 missed the measured gap, mostly an edge of absorption, by 0.7 eV on average, and was usually too wide."}, "notes": ["HSE06 can hold up moments and open a false gap in a compound that is really a metal, as many with one d electron or a mixed valence are.", "Coordinates of k are in the reciprocal axes of the conventional cell.", "The remaining notes are on the crystal's structure and ground state.", "r²SCAN+U+rVV10 can choose the wrong magnetic order, or give one to a crystal that really has none."], "caution": "The crystal's structure or ground state is in some doubt; see the notes after the results.", "structure": {"cell": {"a": 6.555, "b": 7.114, "c": 7.459, "beta": 104.31}, "sites": [["Ag", "2e", 0.0441, 0.25, 0.0642], ["Mn", "2e", 0.2753, 0.25, 0.5427], ["O", "2e", 0.0456, 0.25, 0.6577], ["O", "2e", 0.5239, 0.25, 0.4492], ["O", "4f", 0.2373, 0.5184, 0.003], ["H", "4f", 0.0436, 0.6321, 0.3624], ["H", "4f", 0.2984, 0.4976, 0.8977], ["H", "4f", 0.3538, 0.5437, 0.11], ["H", "4f", 0.4532, 0.635, 0.6204], ["F", "4f", 0.1491, 0.0522, 0.3687], ["F", "4f", 0.4113, 0.0456, 0.72]], "relaxed_in": "r²SCAN+U+rVV10 (U = 1.7 eV on Mn)", "starting_structure": "a calculated one from the Materials Project"}, "values": {"band_gap_eV": 1.79, "gap_type": "direct", "valence_top_at": "Γ", "conduction_bottom_at": "Γ", "least_direct_gap_eV": 1.79, "sizes_of_the_largest_moments_within_atomic_spheres_μB": {"Mn": 3.36}}, "ground_state": {"method": "r²SCAN+U+rVV10", "program": "dft", "energy_above_hull_meV_per_atom": 7, "band_gap_eV": 0.16, "magnetic_order": "ferromagnetic", "kind_of_order_is_decided_in_this_method": false}, "notes_on_the_results": {"notes": ["Both edges belong to the majority spin.", "The valence bands are as high at the zone-boundary point k = (0, 0, 0.5), to within 0.01 eV.", "The remaining notes are on the crystal's structure and ground state.", "The magnetic order is undecided, since the lowest states are too close to rank with confidence."]}, "run_times": {"this_property": ["HSE06 single point with band energies, 2 runs (36 atoms, 24 k-points, spin-polarised): 28 s (bands at 4 k-points) and 78 s (bands at 5 k-points) on 16 vCPUs."]}}